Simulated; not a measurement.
{"property": "adsorption energy", "adsorbate": "PH3", "adsorbate_name": "phosphine", "adsorbate_formula": "H3P", "surface": "bare monoclinic ZrO₂(001)", "series": ["Adsorption of the hydrides of Si, P, S and Cl on bare monoclinic ZrO₂(001), changing the element", "Adsorption of PH3 on monoclinic ZrO₂(001), changing how the surface is ended"], "definition": "The energy of the slab with one adsorbate, less those of the relaxed clean slab and the free adsorbate, so that a negative one means binding. It has no zero-point, thermal or spin–orbit term.", "method": "Plane-wave PAW DFT, with a dipole correction and Gaussian smearing of 0.01 eV, extrapolated to none. r²SCAN+rVV10 relaxed the slabs at a cutoff of 570 eV with the Γ point. rev-vdW-DF2, RPBE-D3, HSE06-D3 and ωB97M-V are self-consistent single points on those structures, at 510 eV (570 for ωB97M-V). D3 is the dftd3 library's, with zero damping for RPBE and Becke–Johnson damping for HSE06. The free adsorbate is in a box, at Γ. The DFT code's cutoffs are the middle of a smooth edge, and its single points have its search for lower electronic states. The slab's runs have no spin, and that with the adsorbate was tested for a magnetic state.", "slab": "The slab was cut from the bulk crystal, with 4 trilayers, of which the lowest is held. Its back is bare and relaxed. Its cell has 64 O and 32 Zr, and one adsorbate on one side, which is 0.93 per nm².", "search": "The learned potential PET-MAD with D3 proposed poses from 80 starts and 48 further moves. DFT took a few steps in 10 trials, and went on to relax 4. The search was for the whole molecule, and didn't look for its reactions, whose products may lie much lower. Starts were put in contact, so a barrier may lie between the gas and a structure here.", "known_errors": "Against 25 measured energies of small molecules on bare MgO, TiO₂ and ZnO, r²SCAN+rVV10 passed our check. It missed them by 0.12 eV on average (20% of their mean), always binding too strongly, and changes between like cases by 0.08 eV (23%). The other methods' errors in the energies were 9% in rev-vdW-DF2, 17% in RPBE-D3, 24% in HSE06-D3 and 19% in ωB97M-V. None of those adsorbates had P, so this case counts as unchecked. In 76 adsorptions of molecules on silicon and, less often, its oxide and nitride, mostly weak ones, the mean differences from our values corrected to CCSD(T) were 8% (0.05 eV) for r²SCAN+rVV10, 10% for rev-vdW-DF2, 12% for ωB97M-V, 15% for RPBE-D3 and 17% for HSE06-D3. In 70 random cases, two searches that were at least as thorough as this one differed by over 0.05 eV in five (by up to 1.2 eV, or about 50%), and in a sixth only one of them found a minimum with the molecule whole. So a lower structure is missed in a few per cent or more. In 25 cases, 1.3 to 2 times the area moved the energy by 0.02 eV on average (1%), and 0.19 at most. In 27 cases on nine crystalline faces, a slab half as thick again moved it by 0.01 eV on average (1%) and 0.08 at most, but on rutile TiO₂(110) the thickness moved it by up to 0.3 eV (12%).", "notes": ["The energies here count from a higher, metastable form."], "adsorption_energy_eV": {"r²SCAN+rVV10": -0.88, "rev-vdW-DF2": -0.76, "RPBE-D3": -0.65, "HSE06-D3": -0.96, "ωB97M-V": -0.86}, "agreement": "The 5 functionals agree on the sign. They span 0.31 eV, or 35% of r²SCAN+rVV10's value.", "log10_of_the_desorption_rate_per_s": {"about": "Only an estimate, which takes the binding energy for the barrier. Its prefactor of 1e15 per second is assumed, and could be off by two or three powers of ten. Each 0.1 eV of error in the energy is about another, and r²SCAN+rVV10 mostly binds too strongly, so the true rate is probably higher, and may lie outside the range. A reaction may come first.", "150 °C": {"r²SCAN+rVV10": 5, "range_over_the_functionals": [4, 7]}, "300 °C": {"r²SCAN+rVV10": 7, "range_over_the_functionals": [7, 9]}}, "in_r²SCAN+rVV10": {"geometry": {"about": "A bond here is a distance within 0.4 Å of the sum of two covalent radii, or 0.3 Å with H.", "binding": "Its P is bonded to 1 Zr of the surface.", "bonds_to_the_surface": {"adsorbate P (which had bonds to 3 H) to surface Zr (which had bonds to 5 O)": {"ang": [2.91], "bond_index_ICOBI": [0.34]}}, "height_of_its_lowest_P_over_the_outermost_O_ang": 1.69, "its_most_changed_bonds_free_and_adsorbed_ang": {"P–H": [[1.419, 1.403], [1.419, 1.41], [1.419, 1.414]]}, "angles_free_and_adsorbed_deg": {"at its bonded P": [[92.8, 92.8, 92.8], [97.1, 98.9, 100.0]]}, "largest_move_in_the_slab_but_for_H_ang": {"O": 0.12}, "shortest_distance_to_its_periodic_images_ang": 8.26}, "parts_of_the_energy_eV": {"straining_the_slab": 0.1, "straining_the_adsorbate": 0.06, "joining_the_two_in_those_shapes": -1.04}, "rVV10's_term_within_the_whole_eV": -0.2, "bader_charges_e": {"net_on_the_adsorbate's_atoms": 0.07, "at_its_closest_bonds_before_and_after": {"adsorbate P (which had bonds to 3 H)": [1.52, 1.56], "surface Zr (which had bonds to 5 O)": [2.61, 2.59]}}, "dipole_of_the_free_adsorbate_debye": 0.64, "shift_of_the_vacuum_level_on_adsorption_eV": -0.62, "vibrations": {"about": "Harmonic and unscaled. The slab is fixed but for atoms bonded to the adsorbate (unless 6.5 or more times as heavy as their partner), so some modes are partly the slab's. The zero-point change is with all of it fixed. The adsorbed list has only modes with over 12% of their kinetic energy on the adsorbate. Modes against the surface are rough, and those under 100 cm⁻¹ aren't listed.", "free_per_cm": [2404, 2403, 2392, 1132, 1132, 1000], "adsorbed_per_cm": [2498, 2452, 2420, 1111, 1094, 975, 417, 344, 205, 144], "change_of_zero_point_energy_on_adsorption_eV": 0.08}, "other_relaxed_structures": [{"binding": "Its P is near enough to the surface's Zr for a long or partial bond.", "closest_bonds": ["adsorbate P (which had bonds to 3 H) to surface Zr (which had bonds to 5 O), 3.43 Å"], "energy_from_the_same_zero_eV": -0.36}], "structure": {"about": "In Å, from the slab's nearest atom, with z along the outward normal.", "cell_ang": [[10.255, 0.0, 0.0], [0.0, 10.464, 0.0], [0.0, 0.0, 27.0]], "adsorbate": ["P 0.52 2.53 1.56", "H 0.92 3.52 2.49", "H -0.70 2.19 2.18", "H 1.33 1.47 2.01"], "nearest_atoms_of_the_slab": ["O 0.00 0.00 0.00", "Zr 1.23 3.95 -0.88", "O -2.39 2.68 -0.26", "O 2.88 2.70 -0.29", "O 0.01 5.30 -0.01", "Zr -1.16 1.35 -1.09", "O 0.41 2.43 -2.02", "Zr 1.25 -1.26 -0.92", "Zr 4.01 1.30 -1.13", "O 2.53 0.02 -1.69"]}}, "orbital_levels_from_the_vacuum_eV": {"about": "A thin slab's edges differ from a thick crystal's, and may be those of either face. An empty level within 1.2 eV of the vacuum is left out.", "r²SCAN+rVV10": {"clean_slab_over_the_whole_zone": {"highest_filled": -7.34, "lowest_empty": -3.36}, "free_adsorbate": {"highest_filled": -6.95}, "with_the_adsorbate_on_the_mesh": {"highest_filled": -6.73, "lowest_empty": -2.73, "shares_of_those_on_the_adsorbate": [0.0, 0.01]}}, "HSE06": {"clean_slab_over_the_whole_zone": {"highest_filled": -8.05, "lowest_empty": -2.99}, "free_adsorbate": {"highest_filled": -7.51}, "with_the_adsorbate_on_the_mesh": {"highest_filled": -7.43, "lowest_empty": -2.36, "shares_of_those_on_the_adsorbate": [0.02, 0.03]}}}, "runs_below": "They are those on the slab with its adsorbate, and any that ran out of memory. The references' had like inputs, and are left out with their warnings. The first steps were stopped after six on purpose, which the DFT code can call a failure.", "run_times": ["search for poses with the learned potential PET-MAD-S 1.6.0 and D3 (100 atoms): 795 s on 16 vCPUs (Intel Xeon).", "r²SCAN+rVV10 first steps from several poses in the DFT code, 3 runs (100 atoms): 96 to 249 s each on 8 vCPUs (AMD EPYC).", "r²SCAN+rVV10 relaxation, 3 runs (100 atoms): 94 to 140 s each on 8 vCPUs (Intel Xeon).", "r²SCAN+rVV10 forces at displaced structures, for vibrations, in the DFT code (100 atoms): 523 s on 8 vCPUs (AMD EPYC).", "r²SCAN+rVV10 single point, 2 runs (100 atoms): 132 to 157 s each on 8 vCPUs (AMD EPYC).", "rev-vdW-DF2 and RPBE single points (100 atoms): 75 s on 8 vCPUs (Intel Xeon).", "HSE06 single point (100 atoms): 424 s on 8 vCPUs (Intel Xeon).", "ωB97M-V single point (100 atoms): 1,415 s on 8 vCPUs (AMD EPYC)."]}